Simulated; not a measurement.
{"material": "amorphous SiO₂/largely crystalline HfO₂ with an oxide layer of Tc", "family": "dipole layers between amorphous silica and largely crystalline hafnia", "design": {"dopant": "Tc", "codopant": null, "share": 50}, "added_cations_1e14_per_cm2": {"Tc": 7.26}, "method": "Learned potentials made this structure. NEP89 quenched the two films, and PET-MAD relaxed them, and then, with every mass set to 25 u, melted the middle of the stack at 5000 K, held it at 3200 K for 4.5 ps, cooled it to 1400 K in 9 ps and then to 100 K, and relaxed it. r²SCAN at 500 eV (PAW, Γ point, dipole correction) then relaxed it for up to 12 steps, towards 0.12 eV/Å. Atoms tagged 0 stayed where the potentials put them, and those tagged 2 moved as one body. The undoped stacks' and crystalline oxides' values were calculated beforehand in the DFT code, with the same PAW files. A threshold shift is the vacuum step of a blank, which is the same stack with a layer of HfO₂, less this stack's. In trials with Tc alone, no chain of bonds joined the silica to the hafnia in 8 of 11 cells. The shift of such a cell is that of two separate faces with the oxide between them, and not of a bonded gate stack.", "check_against_measurements": "This method missed its check: for six elements, differences between mean shifts were 0.32 V off, where 0.25 was allowed and predicting no change gives 0.44. That supports a large change's direction, and not its size. The other quantities are unchecked. No measured shift was compared for Tc.", "limits": "There is no silicon channel, gate metal or fixed charge, and the layer was put at the interface by hand. The potentials have no explicit long-range electrostatics. PET-MAD's energies favour large dipoles more than r²SCAN's do, so it probably exaggerates differences between layers. The slab's free faces can set its gap. The melt's height is fixed by an assumed volume for each oxide, which the added thickness mostly repeats.", "note": "This is one small glass. Its step scatters from glass to glass by 0.6 to 1.2 V, depending on the layer, so only the mean of many is a prediction. A state's shares are as the DFT code divides it among the atoms, and another division would give other shares.", "zero_of_the_shifts": "The blank only adds HfO₂ to HfO₂, which should shift nothing, yet its vacuum step lies 0.26 ± 0.05 V from that of the stack with no layer, for an unknown cause. So the zero of these shifts is unsure by about that much, and those from the blank were mostly more negative than the measured ones.", "r2SCAN": {"vacuum_step_hafnia_less_silica_eV": -0.607, "slab_gap_eV": 0.717, "highest_filled_state_shares": {"Si": 0.0, "O": 0.95, "Hf": 0.04, "Tc": 0.01}, "lowest_empty_state_shares": {"Si": 0.0, "O": 0.49, "Hf": 0.03, "Tc": 0.47}, "threshold_shift_V": -1.368, "largest_force_left_eV_per_angstrom": 0.171, "dopants": {"Tc": {"effective_coordination_number": 4.01, "oxygen_bond_angstrom": 1.742, "share_of_its_oxygens_on_Si": 0.11, "share_of_its_oxygens_on_Hf": 0.43}}, "Si_O_Si_bridges": 46, "oxygens_on_one_Si": 4, "O_O_bonds": 0}, "structure_from_the_learned_potentials": {"cell_angstrom": [10.5, 10.5, 33.0], "elements": "Si Si O O O Si O Si Si O O Si O O Si O O O O O O Si O O Si Si Si Si O O O Si O O O O Si O Si O O O O O Si O O O Si O O Si O Si O O Si O O O Si O Si O O O O O Si O Si O O O O Hf O Hf O Hf O O Hf O Hf Hf O O Hf O O O Hf O Hf O Hf O O O Hf O Hf O Hf Hf O Hf O O O O O O O O O O O O Hf O O O O Hf Hf O O Hf O O O Hf Hf Hf O Hf O O Hf O O O O O O O O O O O O O O Tc Tc O O O O Tc O O O O Tc O O O O O O O Tc Tc Tc Tc O O", "tags": "011011000100011110110110101111011001110111111100100100111010000011000100212111112222122221121212211111221112212111212121221212121222212221112211111111111111111111111111111111111111", "positions_angstrom": [[5.265, 9.789, 6.543], [7.522, 5.796, 9.576], [1.26, 5.695, 13.791], [4.364, 3.748, 6.948], [8.651, 5.416, 10.691], [1.997, 5.6, 12.355], [2.082, 4.79, 7.599], [4.171, 7.804, 8.557], [0.012, 1.104, 7.27], [3.177, 9.624, 12.285], [4.382, 6.175, 8.276], [0.307, 8.926, 6.279], [2.952, 1.602, 7.753], [9.545, 2.644, 20.556], [9.259, 8.225, 11.726], [7.752, 3.529, 13.135], [1.06, 6.048, 19.198], [5.263, 8.869, 7.921], [8.998, 1.279, 12.629], [10.11, 9.522, 12.107], [6.665, 4.502, 9.069], [3.722, 8.211, 11.693], [1.796, 2.934, 9.485], [0.81, 10.486, 6.382], [10.31, 0.384, 12.921], [8.231, 9.89, 6.516], [10.463, 6.603, 14.082], [6.516, 7.202, 11.992], [2.956, 4.325, 12.39], [1.251, 0.977, 12.477], [0.596, 0.721, 8.768], [6.624, 4.51, 13.752], [9.845, 3.32, 11.467], [3.448, 6.298, 5.907], [4.139, 8.991, 5.617], [7.704, 8.289, 12.16], [2.74, 0.643, 11.916], [7.404, 2.484, 10.725], [2.056, 1.378, 9.086], [2.742, 7.006, 12.103], [9.384, 8.12, 10.114], [1.588, 4.692, 16.871], [6.502, 6.756, 10.413], [5.186, 3.744, 13.66], [10.099, 4.676, 10.638], [3.76, 1.794, 12.44], [1.498, 8.148, 5.488], [10.365, 4.466, 9.075], [8.459, 2.658, 11.98], [6.758, 9.815, 5.857], [2.825, 8.132, 7.698], [6.154, 3.233, 9.966], [8.307, 6.558, 8.368], [2.994, 7.885, 6.091], [3.909, 8.184, 10.088], [2.776, 0.62, 10.287], [4.229, 3.354, 12.41], [8.932, 0.849, 6.907], [9.864, 7.028, 12.638], [9.318, 9.075, 5.589], [3.603, 5.219, 7.168], [0.397, 2.699, 7.16], [4.455, 2.186, 7.555], [5.073, 0.924, 6.718], [5.107, 3.707, 11.093], [0.908, 5.426, 11.177], [5.297, 2.321, 8.954], [10.45, 8.149, 7.697], [1.056, 3.74, 8.268], [5.159, 7.963, 12.367], [9.045, 8.014, 8.526], [8.076, 9.159, 7.949], [2.144, 5.678, 27.453], [5.927, 7.223, 20.457], [9.14, 5.678, 27.449], [5.367, 8.412, 22.01], [7.059, 3.054, 18.518], [3.823, 5.809, 23.402], [10.157, 9.786, 17.116], [7.45, 0.386, 23.012], [9.133, 2.868, 27.509], [2.139, 0.427, 27.459], [0.391, 1.719, 27.087], [0.395, 0.466, 25.503], [2.162, 8.428, 22.118], [9.146, 9.557, 25.989], [9.145, 0.429, 27.46], [0.39, 3.192, 25.7], [3.892, 6.968, 27.085], [8.916, 7.163, 20.281], [9.112, 4.832, 19.43], [5.641, 8.117, 27.512], [7.284, 6.275, 23.508], [5.637, 0.427, 27.445], [7.063, 5.808, 19.965], [7.4, 0.46, 25.502], [2.143, 4.305, 25.981], [9.276, 4.45, 23.887], [0.487, 7.144, 21.627], [2.121, 4.598, 23.905], [9.133, 2.782, 18.672], [5.67, 10.003, 23.763], [9.137, 4.303, 25.983], [7.378, 5.714, 25.503], [0.477, 5.794, 23.45], [3.689, 0.57, 23.401], [9.439, 5.76, 14.975], [5.635, 4.307, 25.985], [2.144, 2.87, 27.51], [8.5, 10.271, 21.282], [2.142, 8.12, 27.511], [9.246, 1.716, 23.268], [9.103, 9.748, 23.802], [7.363, 8.118, 22.469], [7.396, 8.438, 25.7], [4.883, 2.238, 23.357], [5.637, 5.675, 27.463], [6.874, 4.833, 15.33], [3.88, 0.458, 25.498], [9.586, 6.769, 17.441], [5.642, 9.549, 25.982], [5.634, 2.868, 27.51], [9.299, 7.023, 23.557], [3.893, 8.434, 25.692], [5.429, 7.195, 23.66], [3.887, 1.718, 27.079], [8.773, 3.364, 22.218], [3.889, 3.182, 25.684], [5.692, 4.722, 23.729], [7.391, 6.967, 27.087], [0.395, 8.438, 25.69], [0.396, 5.715, 25.498], [7.384, 3.188, 25.69], [0.438, 0.604, 23.39], [0.395, 6.971, 27.081], [2.143, 9.556, 25.983], [3.896, 5.711, 25.501], [9.318, 8.486, 22.091], [2.131, 9.726, 23.914], [5.955, 4.171, 20.6], [7.387, 1.721, 27.081], [9.147, 8.118, 27.512], [0.515, 9.704, 21.938], [2.087, 10.392, 15.93], [6.559, 2.107, 15.98], [3.722, 9.724, 21.913], [6.66, 5.915, 12.955], [0.106, 4.724, 21.589], [2.296, 8.441, 19.876], [4.449, 1.934, 20.808], [4.157, 9.122, 17.919], [7.266, 8.924, 18.938], [7.008, 2.337, 22.174], [7.603, 7.417, 15.81], [3.069, 2.414, 17.351], [2.956, 8.02, 18.304], [10.306, 5.924, 20.255], [3.767, 4.253, 21.944], [5.917, 0.724, 18.968], [2.048, 1.642, 23.019], [0.257, 2.288, 17.62], [6.616, 3.528, 16.85], [8.572, 4.073, 16.893], [8.526, 0.852, 18.875], [1.562, 2.628, 15.051], [7.099, 5.847, 17.892], [8.352, 6.102, 16.534], [5.058, 4.084, 17.066], [3.667, 6.499, 18.322], [6.195, 10.274, 21.293], [0.423, 7.989, 14.823], [1.716, 8.101, 17.042], [7.799, 5.244, 21.832], [10.342, 0.044, 14.523], [1.645, 3.017, 16.694], [7.213, 10.422, 19.671], [5.088, 3.119, 21.792], [0.673, 9.514, 15.83], [2.046, 7.102, 23.653], [3.72, 7.106, 21.81]]}, "structure_after_r2SCAN": {"cell_angstrom": [10.5, 10.5, 33.0], "elements": "Si Si O O O Si O Si Si O O Si O O Si O O O O O O Si O O Si Si Si Si O O O Si O O O O Si O Si O O O O O Si O O O Si O O Si O Si O O Si O O O Si O Si O O O O O Si O Si O O O O Hf O Hf O Hf O O Hf O Hf Hf O O Hf O O O Hf O Hf O Hf O O O Hf O Hf O Hf Hf O Hf O O O O O O O O O O O O Hf O O O O Hf Hf O O Hf O O O Hf Hf Hf O Hf O O Hf O O O O O O O O O O O O O O Tc Tc O O O O Tc O O O O Tc O O O O O O O Tc Tc Tc Tc O O", "tags": "011011000100011110110110101111011001110111111100100100111010000011000100212111112222122221121212211111221112212111212121221212121222212221112211111111111111111111111111111111111111", "positions_angstrom": [[5.265, 9.789, 6.543], [7.5, 5.813, 9.563], [1.196, 5.751, 13.79], [4.364, 3.748, 6.948], [8.622, 5.447, 10.686], [1.939, 5.654, 12.36], [2.082, 4.79, 7.599], [4.171, 7.804, 8.557], [0.012, 1.104, 7.27], [3.136, 9.66, 12.284], [4.382, 6.175, 8.276], [0.307, 8.926, 6.279], [2.952, 1.602, 7.753], [9.275, 3.066, 20.511], [9.232, 8.285, 11.708], [7.724, 3.602, 13.162], [0.999, 6.319, 19.193], [5.263, 8.869, 7.921], [8.964, 1.344, 12.649], [10.065, 9.603, 12.052], [6.665, 4.502, 9.069], [3.68, 8.248, 11.683], [1.794, 2.933, 9.484], [0.81, 10.486, 6.382], [10.284, 0.453, 12.874], [8.231, 9.89, 6.516], [10.42, 6.677, 14.108], [6.484, 7.264, 11.928], [2.89, 4.37, 12.376], [1.227, 1.034, 12.432], [0.596, 0.721, 8.768], [6.567, 4.594, 13.707], [9.806, 3.363, 11.465], [3.448, 6.298, 5.907], [4.139, 8.991, 5.617], [7.667, 8.352, 12.097], [2.723, 0.681, 11.904], [7.348, 2.525, 10.77], [2.056, 1.378, 9.086], [2.702, 7.051, 12.112], [9.39, 8.124, 10.107], [2.006, 4.933, 16.54], [6.472, 6.804, 10.353], [5.14, 3.818, 13.603], [10.07, 4.71, 10.628], [3.729, 1.845, 12.427], [1.498, 8.148, 5.488], [10.365, 4.466, 9.075], [8.419, 2.723, 12.004], [6.758, 9.815, 5.857], [2.825, 8.132, 7.698], [6.12, 3.256, 9.969], [8.307, 6.558, 8.368], [2.994, 7.885, 6.091], [3.867, 8.202, 10.076], [2.79, 0.634, 10.281], [4.173, 3.411, 12.373], [8.932, 0.849, 6.907], [9.823, 7.128, 12.673], [9.318, 9.075, 5.589], [3.603, 5.219, 7.168], [0.397, 2.699, 7.16], [4.455, 2.186, 7.555], [5.073, 0.924, 6.718], [5.031, 3.759, 11.043], [0.851, 5.494, 11.18], [5.297, 2.321, 8.954], [10.45, 8.149, 7.697], [1.056, 3.74, 8.268], [5.129, 8.012, 12.328], [9.045, 8.014, 8.526], [8.076, 9.159, 7.949], [2.018, 6.05, 27.424], [5.805, 7.644, 20.409], [9.014, 6.05, 27.42], [5.235, 8.827, 21.967], [6.942, 3.235, 18.434], [3.724, 6.172, 23.362], [10.497, 10.21, 17.095], [7.319, 0.725, 22.926], [9.007, 3.24, 27.48], [2.013, 0.799, 27.43], [0.265, 2.091, 27.058], [0.269, 0.838, 25.474], [2.041, 8.808, 22.133], [9.021, 9.929, 25.96], [9.019, 0.801, 27.432], [0.264, 3.564, 25.672], [3.766, 7.34, 27.056], [8.837, 7.506, 20.262], [9.043, 5.196, 19.372], [5.516, 8.489, 27.483], [7.126, 6.687, 23.512], [5.512, 0.799, 27.416], [6.98, 6.268, 19.95], [7.274, 0.832, 25.474], [2.017, 4.677, 25.952], [9.164, 4.802, 23.851], [0.39, 7.461, 21.59], [2.014, 4.958, 23.845], [9.032, 3.099, 18.596], [5.538, 10.423, 23.695], [9.012, 4.675, 25.954], [7.252, 6.086, 25.474], [0.364, 6.121, 23.433], [3.536, 0.971, 23.386], [9.376, 5.865, 15.011], [5.509, 4.679, 25.956], [2.018, 3.242, 27.481], [8.423, 10.618, 21.194], [2.016, 8.492, 27.482], [9.078, 2.073, 23.184], [8.968, 10.115, 23.756], [7.238, 8.539, 22.455], [7.271, 8.81, 25.671], [4.642, 2.635, 23.096], [5.511, 6.047, 27.434], [6.748, 4.986, 15.274], [3.754, 0.83, 25.469], [9.439, 7.152, 17.324], [5.517, 9.921, 25.953], [5.509, 3.24, 27.481], [9.182, 7.38, 23.528], [3.767, 8.806, 25.663], [5.29, 7.611, 23.628], [3.761, 2.09, 27.05], [8.55, 3.747, 22.217], [3.763, 3.554, 25.655], [5.575, 5.13, 23.726], [7.265, 7.339, 27.058], [0.269, 8.81, 25.661], [0.271, 6.087, 25.469], [7.259, 3.56, 25.661], [0.28, 0.96, 23.37], [0.269, 7.343, 27.052], [2.018, 9.928, 25.954], [3.77, 6.083, 25.472], [9.205, 8.813, 22.071], [1.991, 10.094, 23.883], [5.917, 4.574, 20.424], [7.262, 2.093, 27.052], [9.021, 8.49, 27.484], [0.374, 10.038, 21.922], [2.268, 10.387, 15.56], [6.295, 2.347, 15.929], [3.582, 10.129, 21.886], [6.633, 5.963, 12.862], [-0.01, 5.008, 21.531], [2.095, 8.805, 19.859], [4.322, 2.434, 20.466], [4.047, 9.477, 18.01], [7.356, 9.183, 18.895], [6.825, 2.696, 22.083], [7.459, 7.571, 15.614], [3.019, 2.412, 17.018], [2.881, 8.333, 18.375], [10.216, 6.229, 20.246], [3.709, 4.719, 21.778], [5.925, 0.925, 18.836], [1.872, 2.006, 23.003], [0.345, 2.96, 17.777], [6.445, 3.758, 16.808], [8.426, 4.323, 16.872], [8.554, 1.138, 18.753], [1.166, 2.778, 15.024], [7.004, 6.159, 17.847], [8.224, 6.366, 16.488], [4.921, 4.368, 17.095], [3.637, 6.845, 18.508], [6.111, 10.619, 21.175], [0.417, 8.051, 14.868], [1.732, 8.298, 17.009], [7.66, 5.664, 21.822], [10.347, 0.076, 14.475], [1.654, 3.287, 16.565], [7.234, 10.699, 19.584], [4.955, 3.514, 21.551], [0.795, 9.63, 15.749], [1.91, 7.463, 23.637], [3.595, 7.508, 21.786]]}, "run_times": ["melt and quench of 2 cells with the learned potential PET-MAD, 64 runs (180 atoms): 2,883 to 8,793 s each on 4 vCPUs (AMD EPYC, Intel Xeon).", "r²SCAN relaxation, 114 runs (180 atoms): 167 to 1,161 s each on 16 vCPUs (AMD EPYC, Intel Xeon).", "HSE06 single point, 4 runs (180 atoms): 916 to 1,909 s each on 16 vCPUs (AMD EPYC, Intel Xeon).", "r²SCAN relaxation (180 atoms): 895 s on 16 vCPUs (AMD EPYC)."]}